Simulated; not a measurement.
{"formula": "Y2Ru2B2C", "space_group": "C2/m", "property": "relaxed structure and formation energy", "method": {"name": "r²SCAN", "program": "dft", "known_error": "On alloys and other crystals with few anions or none in our tests, it missed measured formation enthalpies by 0.05 eV per atom and volumes by 1.5% on average. Its competing phases and elements may have used any of our builds. Put on one zero, their energies agreed within 0.13 meV per atom in nine of ten, but about one magnetic run in fifty ended in another state."}, "notes": ["A learned potential took the relaxation's first steps, and DFT finished it. No distortion of lower symmetry was looked for, except any that an order of spins or orbitals brings, so the crystal may be unstable against one.", "The hull is built from a list of measured and predicted phases of these elements, in the same method. Most of those were relaxed by a learned potential and then loosely by DFT, which in a few left the potential's cell as it was.", "In our tests the cohesive energies of 22 transition metals missed by 0.4 eV per atom on average, and a compound carries its elements' errors in proportion.", "The states at the Fermi level are averaged over about 0.1 eV.", "Our list of phases has no other structure of this formula, so none was compared."], "structure": {"cell": {"a": 10.767, "b": 3.67, "c": 6.585, "beta": 126.69}, "sites": [["Y", "4i", 0.4365, 0, 0.6823], ["Ru", "4i", 0.2055, 0, 0.1032], ["B", "4i", 0.185, 0, 0.7486], ["C", "2a", 0, 0, 0]], "relaxed_in": "r²SCAN", "before_relaxation": {"source": "a calculated one from the Alexandria database", "space_group": "C2/m", "cell": {"a": 10.832, "b": 3.674, "c": 6.615, "beta": 126.83}, "sites": [["Y", "4i", 0.436, 0, 0.6812], ["Ru", "4i", 0.206, 0, 0.1032], ["B", "4i", 0.1827, 0, 0.745], ["C", "2a", 0, 0, 0]]}}, "values": {"formation_energy_eV_per_atom": -0.573, "energy_above_hull_meV_per_atom": 11, "cohesive_energy_eV_per_atom": 6.41, "band_gap_eV": 0.0, "states_at_fermi_level_per_eV_per_atom": 0.35, "unenhanced_sommerfeld_coefficient_mJ_per_K2_per_mol_of_atoms": 0.83, "density_g_per_cm3": 6.58, "volume_Å3_per_atom": 14.9, "magnetic_order": "none", "dimensions_of_bonding": 3, "is_polar": false, "nearest_neighbours_Å": {"Ru–C": 1.89, "Ru–B": 2.08, "Y–C": 2.55}, "neighbours": {"Y": "2 C at 2.55 Å (92° apart), 5 B (2 at 2.95, 1 at 2.99 and 2 at 3.05 Å), 6 Ru at 3.07 to 3.22 Å and 6 Y at 3.40 to 3.71 Å [1 more B at 3.52 Å]", "Ru": "1 C at 1.89 Å, 3 B (2 at 2.08 and 1 at 2.21 Å), 2 Ru at 2.77 Å and 6 Y at 3.07 to 3.22 Å [RuCB₃ tetrahedron, angles 100 to 124°]", "B": "3 Ru (2 at 2.08 and 1 at 2.21 Å) and 5 Y (2 at 2.95, 1 at 2.99 and 2 at 3.05 Å)", "C": "2 Ru at 1.89 Å (180° apart) and 4 Y at 2.55 Å"}, "lowest_mixture_of_other_formulas": [{"formula": "YRu2B2", "space_group": "Fddd", "share_of_atoms": 0.595, "formation_energy_eV_per_atom": -0.617, "structure_is_by_analogy": true}, {"formula": "Y3BC3", "space_group": "Cmcm", "share_of_atoms": 0.333, "formation_energy_eV_per_atom": -0.583, "structure_is_by_analogy": true}, {"formula": "YRu2", "space_group": "P6_3/mmc", "share_of_atoms": 0.071, "formation_energy_eV_per_atom": -0.314, "structure_is_from": "the Materials Project"}], "energy_above_that_mixture_meV_per_atom": 11}, "notes_on_the_results": {"notes": ["The formation energy is relative to hcp Y (ferromagnetic in r²SCAN, unlike the real metal; the moments lower that metal by about 40 meV per Y atom), hcp Ru, α-rhombohedral B and graphite.", "No lower state came from starting with parallel or opposed spins."]}, "run_times": {"relaxation_and_ground_state": ["The learned potential PET-MAD, first guess at the structure, which DFT may not use (7 atoms): 9 s on 4 vCPUs (AMD EPYC).", "r²SCAN single point, 9 runs (7 atoms): from 8 s (288 k-points, light settings) to 19 s (288 k-points, spin-polarised, light settings) on 4 vCPUs (AMD EPYC), summing to 1.7 min.", "r²SCAN single point, 5 runs: from 7 s (7 atoms, 864 k-points) to 13 s (14 atoms, 144 k-points, spin-polarised, light settings) on 16 vCPUs (AMD EPYC), summing to 48 s.", "r²SCAN relaxation (7 atoms, 360 k-points, 6 steps): 10 s on 16 vCPUs (AMD EPYC).", "r²SCAN single point with band energies (7 atoms, 432 k-points, bands at 543 k-points): 7 s on 16 vCPUs (AMD EPYC).", "Together these used 25 vCPU-minutes."]}}